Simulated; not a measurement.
{"title": "The residual resistivity of NiAl (CsCl type) with vacancies on sites of Ni, 6.1 for each 100 of all its sites, which is 12% of its Ni sites", "composition, at.%": {"Ni": 46.7, "Al": 53.3}, "the perfect crystal": "NiAl (CsCl type), Pm-3m (221)", "series": ["The residual resistivity of NiAl (CsCl type) with vacancies on sites of Ni", "The residual resistivity of NiAl (CsCl type) with defects, about 6 for each 100 of all the crystal's sites", "The residual resistivity of aluminides with vacancies on sites of the other element, about 6 for each 100 of all the crystal's sites"], "method": "The Kubo–Greenwood formula, summed by our own script on the levels and velocities of plane-wave PAW DFT in VASP 6.6.1, in r²SCAN, PBEsol and LDA, all on structures that PBEsol relaxed at 400 eV on 2×2×2 k-points. Each method has one self-consistent run on each cell, on 8 other inequivalent k-points, at 400 eV, with a Gaussian smearing of 0.1 eV and the PBE PAW datasets Al and Ni. These cells have no spin, since PBEsol, begun with parallel moments, had kept none over 0.15 μB by the end of its relaxation, though its iterations can lose weak ones. A periodic cell conducts perfectly by itself, so each one's conductivity, as a mean over directions, was summed with an added scattering rate η of 0.1 to 0.5 eV (a Lorentzian's half width), and fitted to 1/(ρ + aη) + cη. The result is the cells' mean ρ, and the extrapolation is our own. The atoms are at rest, so it leaves out phonons, as well as grain boundaries, surfaces, spin–orbit coupling and localisation beyond the cell.", "structures found by": "Three supercells of different shapes each had 106 Ni and 106 Al sites. In each, 13 random Ni atoms were taken out. Each cell was shaken and relaxed on the learned potential PET-MAD, and PBEsol then relaxed its atoms and its cell. The disorder is frozen in, and wasn't annealed. We didn't calculate whether the crystal would hold so much, or would hold it in this form, so a real film may instead have other defects, clusters or a second phase.", "our tests": "We compared about 680 of our results with about 3 defects for each 100 sites, in PBEsol, with the dilute limit by another method and program, which they needn't match exactly. In hosts with ample carriers, about 530 defects with no spin gave a median of 0.99 times that limit, with four fifths between 0.78 and 1.22 times, and all between 0.3 and 2.5. Another 70 weak scatterers, whose limit is under 5 µΩ·cm, gave 0.8 to 2.3 times, and 34 that were run with spin 0.2 to 1.9. In semimetals and other hosts with few carriers, 46 gave 0.1 to 3.3 times. That leaves out the cases that we call unresolved and ten whose guests lay in another place, and no larger amount was compared. The functionals share these errors, so their spread is no bound on them.", "lab check": "This method narrowly passed its lab check on crystals. r²SCAN (or PBEsol, for three with moments) was off by a factor of 1.32 on average, where our limit for passing is 1.35, against the measured residual resistivities of 21 crystals with 2 to 26% of vacancies or solutes. It gave 0.6 to 1.3 times the measured value, but 3.5 times for one nitride whose perfect crystal is unstable. It put in the right order all ten pairs that differ only in amount, and whose measured values differ by over 20%. None had interstitials or exchanged atoms, and none was of NiAl, TiN, Ru, Mo, Rh or Ir.", "results": {"r²SCAN": {"the residual resistivity, in µΩ·cm": 21.3, "the same from each cell alone, µΩ·cm": [18.7, 20.5, 24.8], "the same from η of 0.2 to 0.6 eV, µΩ·cm": 23.3, "the same for the perfect crystal, which should give zero, µΩ·cm": 0.3, "states at the Fermi level, per eV and atom": 0.38, "the perfect crystal's states there": 0.38}, "PBEsol": {"the residual resistivity, in µΩ·cm": 20.3, "the same from each cell alone, µΩ·cm": [17.7, 19.5, 23.6], "the same from η of 0.2 to 0.6 eV, µΩ·cm": 22.2, "the same for the perfect crystal, which should give zero, µΩ·cm": 0.3, "states at the Fermi level, per eV and atom": 0.39, "the perfect crystal's states there": 0.39}, "LDA": {"the residual resistivity, in µΩ·cm": 20.0, "the same from each cell alone, µΩ·cm": [17.6, 19.1, 23.3], "the same from η of 0.2 to 0.6 eV, µΩ·cm": 21.9, "the same for the perfect crystal, which should give zero, µΩ·cm": 0.3, "states at the Fermi level, per eV and atom": 0.38, "the perfect crystal's states there": 0.39}}, "the methods' range, as % of their mean": 6, "the resistivity over the number of defects for each 100 of all the sites, µΩ·cm": {"r²SCAN": 3.5, "PBEsol": 3.3, "LDA": 3.3}, "each element's rough share of the states at the Fermi level within the atoms' spheres, in r²SCAN, %": {"Ni": 90, "Al": 10}, "the relaxed cells, in PBEsol": {"density, g/cm³": 5.65, "the perfect crystal's density, g/cm³": 6.1, "swelling over the perfect crystal with as many sites, % by volume (unsure by 0.5 points or more)": -1.2, "the largest principal strain of any cell against the perfect crystal, at equal volumes, % (unsure by up to 2 points)": 0.4, "rms move of the atoms from their sites, Å": 0.06, "shortest and typical distance from an atom of the first element to the nearest of the second, Å": {"Ni–Ni": [2.72, 2.79], "Ni–Al": [2.4, 2.45], "Al–Al": [2.67, 2.78]}}, "the first cell": {"vectors, Å": [[0.007, -11.394, 5.696], [2.836, -5.693, -11.381], [14.24, 2.846, 2.861]], "atoms, Å": [["Al", 4.28, -9.98, -7.11], ["Al", 4.31, -15.61, -4.3], ["Al", 4.29, -12.85, -4.29], ["Al", 4.31, -12.87, -1.37], ["Al", 4.26, -9.98, -4.26], ["Al", 4.24, -9.92, -1.39], ["Al", 4.28, -9.89, 1.43], ["Al", 4.28, -9.9, 4.26], ["Al", 4.31, -7.07, -7.09], ["Al", 4.33, -7.07, -4.3], ["Al", 4.26, -7.11, -1.4], ["Al", 4.3, -7.18, 1.43], ["Al", 4.27, -7.21, 4.29], ["Al", 4.28, -4.27, -7.09], ["Al", 4.3, -4.26, -4.3], ["Al", 4.23, -4.33, -1.36], ["Al", 4.23, -4.32, 1.41], ["Al", 7.1, -9.96, -7.12], ["Al", 4.27, -12.86, 1.42], ["Al", 4.24, -1.41, -1.43], ["Al", 4.28, -1.41, 1.43], ["Al", 7.07, -15.64, -4.32], ["Al", 7.1, -12.82, -4.26], ["Al", 7.11, -12.8, -1.42], ["Al", 7.15, -10.02, -4.22], ["Al", 7.15, -10.02, -1.47], ["Al", 7.11, -9.98, 1.52], ["Al", 7.12, -9.98, 4.2], ["Al", 7.07, -7.08, -7.07], ["Al", 7.07, -7.06, -4.29], ["Al", 7.13, -7.11, -1.42], ["Al", 7.11, -7.16, 1.46], ["Al", 7.09, -7.16, 4.23], ["Al", 9.92, -12.78, -4.23], ["Al", 7.05, -4.27, -7.05], ["Al", 7.13, -4.2, -4.23], ["Al", 7.15, -4.23, -1.42], ["Al", 7.11, -4.27, 1.44], ["Al", 9.95, -9.96, -7.1], ["Al", 7.09, -12.87, 1.42], ["Al", 7.15, -1.42, -1.44], ["Al", 7.09, -1.41, 1.44], ["Al", 9.94, -7.11, -7.1], ["Al", 7.11, 1.39, 1.43], ["Al", 9.92, -12.77, -1.46], ["Al", 9.92, -10.01, -4.24], ["Al", 9.92, -10.01, -1.44], ["Al", 9.93, -10.03, 1.47], ["Al", 9.94, -10.02, 4.27], ["Al", 9.96, -7.11, -4.27], ["Al", 9.96, -7.13, -1.39], ["Al", 9.97, -7.11, 1.42], ["Al", 9.97, -7.12, 4.29], ["Al", 12.84, -12.87, -4.24], ["Al", 9.96, -4.27, -7.11], ["Al", 9.95, -4.22, -4.22], ["Al", 9.93, -4.23, -1.44], ["Al", 9.98, -4.28, 1.45], ["Al", 9.97, -4.28, 4.28], ["Al", 9.92, -1.42, -4.21], ["Al", 9.94, -1.41, -1.43], ["Al", 9.98, -1.43, 1.44], ["Al", 12.8, -7.13, -7.08], ["Al", 10.0, 1.47, 1.45], ["Al", 12.85, -12.85, -1.43], ["Al", 12.8, -9.95, -4.27], ["Al", 12.8, -9.96, -1.4], ["Al", 12.84, -9.94, 1.46], ["Al", 12.86, -9.93, 4.25], ["Al", 12.81, -7.11, -4.26], ["Al", 12.8, -7.12, -1.41], ["Al", 12.84, -7.18, 1.47], ["Al", 12.91, -7.14, 4.28], ["Al", 12.81, -7.12, 7.11], ["Al", 12.84, -4.22, -7.14], ["Al", 12.81, -4.28, -4.26], ["Al", 12.83, -4.27, -1.39], ["Al", 12.8, -4.27, 1.42], ["Al", 12.84, -4.31, 4.34], ["Al", 15.7, -9.99, -4.31], ["Al", 12.8, -1.42, -4.28], ["Al", 12.82, -1.43, -1.38], ["Al", 12.87, -1.39, 1.47], ["Al", 12.88, -1.38, 4.25], ["Al", 12.82, 1.43, 1.52], ["Al", 15.67, -4.26, -7.17], ["Al", 15.62, -12.86, -1.42], ["Al", 15.67, -9.95, -1.39], ["Al", 15.63, -9.94, 1.47], ["Al", 1.41, -12.77, 1.42], ["Al", 15.67, -7.11, -4.25], ["Al", 15.68, -7.12, -1.41], ["Al", 1.44, -9.98, -1.34], ["Al", 1.38, -9.94, 1.39], ["Al", 1.43, -9.88, 4.25], ["Al", 15.66, -4.27, -4.25], ["Al", 15.65, -4.27, -1.4], ["Al", 1.49, -7.12, -1.39], ["Al", 1.42, -7.19, 1.44], ["Al", 4.26, -12.89, -7.09], ["Al", 15.67, -1.43, -4.28], ["Al", 1.42, -4.28, -4.24], ["Al", 1.42, -4.28, -1.34], ["Al", 1.45, -4.3, 1.36], ["Al", 1.4, -1.46, -1.41], ["Al", 4.22, -7.16, -9.99], ["Ni", 0.04, -5.64, 2.82], ["Ni", 0.06, -11.31, 5.67], ["Ni", 2.77, -14.26, -5.65], ["Ni", 2.86, -14.24, -2.85], ["Ni", 2.87, -11.44, -5.71], ["Ni", 2.86, -11.38, -2.8], ["Ni", 2.91, -11.44, 0.02], ["Ni", 2.84, -11.3, 2.83], ["Ni", 2.87, -8.54, -8.49], ["Ni", 2.88, -8.51, -5.69], ["Ni", 2.86, -8.52, -2.87], ["Ni", 2.85, -8.53, 2.83], ["Ni", 2.85, -5.71, -8.57], ["Ni", 2.82, -5.66, -5.67], ["Ni", 2.86, -5.72, -2.87], ["Ni", 2.85, -5.79, 2.88], ["Ni", 2.79, -2.84, -5.69], ["Ni", 2.85, -2.89, -2.81], ["Ni", 2.88, -2.81, 0.01], ["Ni", 2.82, -0.05, -0.01], ["Ni", 5.71, -14.24, -2.82], ["Ni", 5.71, -11.35, -5.69], ["Ni", 5.63, -11.43, -2.83], ["Ni", 5.69, -11.32, 0.03], ["Ni", 5.66, -11.46, 2.83], ["Ni", 5.67, -8.54, -8.56], ["Ni", 5.7, -8.59, -5.67], ["Ni", 5.71, -8.55, -2.83], ["Ni", 5.74, -8.56, -0.05], ["Ni", 5.75, -8.55, 5.75], ["Ni", 5.67, -5.66, -8.57], ["Ni", 5.71, -5.62, -2.81], ["Ni", 5.72, -5.74, 0.03], ["Ni", 5.67, -5.67, 2.85], ["Ni", 5.66, -2.84, -2.8], ["Ni", 5.67, -2.86, -0.02], ["Ni", 5.66, -2.85, 2.85], ["Ni", 5.67, 0.05, -0.05], ["Ni", 8.51, -14.29, -2.84], ["Ni", 8.51, -11.44, -5.74], ["Ni", 8.49, -11.44, 0.04], ["Ni", 8.5, -8.54, -5.66], ["Ni", 8.53, -8.5, -2.85], ["Ni", 8.52, -8.61, 0.03], ["Ni", 8.59, -8.52, 2.86], ["Ni", 8.52, -8.57, 5.69], ["Ni", 8.5, -5.67, -8.5], ["Ni", 8.55, -5.63, -5.65], ["Ni", 8.54, -5.73, -2.85], ["Ni", 8.53, -5.67, 0.0], ["Ni", 8.54, -5.72, 2.86], ["Ni", 8.56, -2.82, -5.73], ["Ni", 8.54, -2.82, 0.05], ["Ni", 8.54, -2.85, 2.85], ["Ni", 8.54, -0.01, 0.03], ["Ni", 11.33, -14.22, -2.84], ["Ni", 11.37, -11.4, -5.66], ["Ni", 11.45, -11.41, -2.84], ["Ni", 11.37, -11.4, 0.0], ["Ni", 11.44, -11.4, 2.87], ["Ni", 11.36, -8.54, -5.68], ["Ni", 11.35, -8.57, -2.84], ["Ni", 11.37, -8.57, 0.03], ["Ni", 11.34, -8.58, 2.87], ["Ni", 11.42, -8.55, 5.65], ["Ni", 11.42, -5.67, -8.53], ["Ni", 11.37, -5.68, -5.69], ["Ni", 11.37, -5.67, -2.82], ["Ni", 11.38, -5.7, 0.01], ["Ni", 11.44, -5.71, 2.88], ["Ni", 11.36, -5.72, 5.71], ["Ni", 11.36, -2.83, -5.69], ["Ni", 11.41, -2.81, -2.82], ["Ni", 11.38, -2.84, 0.01], ["Ni", 11.44, -2.82, 2.87], ["Ni", 11.41, 0.03, 0.04], ["Ni", 11.37, -0.03, 2.86], ["Ni", 14.24, -11.35, -2.85], ["Ni", 14.24, -11.39, 0.02], ["Ni", 14.24, -11.44, 2.87], ["Ni", 14.26, -8.54, -5.67], ["Ni", 14.24, -8.55, -2.83], ["Ni", 14.26, -8.54, -0.02], ["Ni", 14.25, -8.6, 5.78], ["Ni", 14.25, -5.67, -5.72], ["Ni", 14.23, -5.7, -2.82], ["Ni", 14.26, -5.73, 0.07], ["Ni", 14.22, -5.65, 2.82], ["Ni", 14.23, -2.85, -5.66], ["Ni", 14.23, -2.83, -2.84], ["Ni", 14.26, -2.83, 0.06], ["Ni", 14.23, -2.93, 2.89], ["Ni", 14.24, 0.03, -0.01]]}, "run_times": ["relaxations with the learned potential PET-MAD, and not DFT, 4 runs (199 to 212 atoms): 26 to 32 s each on 4 vCPUs (AMD EPYC).", "PBEsol test for moments, in VASP, 4 runs (199 to 212 atoms): 877 to 1,815 s each on 32 vCPUs (AMD EPYC, Intel Xeon).", "PBEsol relaxation, in VASP, 4 runs (199 to 212 atoms): 535 to 2,047 s each on 32 vCPUs (AMD EPYC).", "r²SCAN single point with optical matrix elements, in VASP, 6 runs (199 to 212 atoms): 1,913 to 4,125 s each on 32 vCPUs (AMD EPYC, Intel Xeon).", "PBEsol single point with optical matrix elements, in VASP, 6 runs (199 to 212 atoms): 1,646 to 2,685 s each on 32 vCPUs (AMD EPYC).", "LDA single point with optical matrix elements, in VASP, 6 runs (199 to 212 atoms): 1,530 to 3,003 s each on 32 vCPUs (AMD EPYC, Intel Xeon)."]}